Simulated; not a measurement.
{"formula": "K2Sn(OH)6", "space_group": "R-3", "property": "effective masses", "method": {"name": "r²SCAN without spin–orbit coupling or phonons, as the bare bands' conductivity masses, averaged over each edge's carriers at 300 K", "program": "The DFT code and BoltzTraP2 26.3.1", "known_error": "We have no test on bands as narrow as its holes', whose masses depend strongly on the functional, and whose real carriers often hop as small polarons, while in our tests the electrons' masses of 12 semiconductors were 8% off HSE06's."}, "notes": ["A carrier's mass is the harmonic mean over directions.", "The distance to the next band is the least at one k-point, among the states within 0.1 eV of the edge.", "The remaining notes are on the crystal's structure and ground state.", "The gap in r²SCAN is typically 20 to 30% too narrow, by our tests."], "structure": {"cell": {"a": 6.553, "c": 12.604}, "sites": [["K", "6c", 0, 0, 0.2884], ["Sn", "3a", 0, 0, 0], ["O", "18f", 0.04, 0.4611, 0.7598], ["H", "18f", 0.0043, 0.562, 0.8038]], "relaxed_in": "r²SCAN", "starting_structure": "a measured one from the Crystallography Open Database"}, "values": {"electron_mass_mₑ": 0.44, "electron_masses_by_direction_mₑ": {"in the ab plane": 0.45, "along c": 0.43}, "electron_density_of_states_mass_mₑ": 0.43, "effective_density_of_conduction_states_at_300_K_per_cm3": 7.2e+18, "conduction_bottom_at": "Γ", "distance_to_the_next_conduction_band_eV": 3.62, "hole_mass_mₑ": 6.4, "hole_masses_by_direction_mₑ": {"in the ab plane": 8.8, "along c": 4.1}, "hole_density_of_states_mass_mₑ": 13, "effective_density_of_valence_states_at_300_K_per_cm3": 1.2e+21, "valence_top_at": "Γ", "distance_to_the_next_valence_band_eV": 0.0}, "ground_state": {"method": "r²SCAN", "program": "dft", "energy_above_hull_meV_per_atom": 0, "magnetic_order": "none"}, "notes_on_the_results": {"notes": ["Two bands meet at the valence top."]}, "run_times": {"this_property": ["r²SCAN single point with band energies, 2 runs (15 atoms, 4×4×4 k-mesh): 6 s (bands at 1 k-point) and 11 s (bands at 70 k-points) on 4 vCPUs (AMD EPYC).", "r²SCAN single point with band energies, 4 runs (15 atoms, 4×4×4 k-mesh): from 6 s (bands at 137 k-points) to 9 s (bands at 250 k-points) on 16 vCPUs (AMD EPYC), summing to 30 s.", "BoltzTraP2, band interpolation and Boltzmann transport (15 atoms, 7 bands, 433 irreducible k-points): 9 s on 4 vCPUs (AMD EPYC).", "Together these used 9.7 vCPU-minutes."]}}